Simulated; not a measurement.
{"series": "Core levels of the products of the adsorption of water and the alcohols, ROH, on bare amorphous Al₂O₃", "what_changes": "the group R", "about": "These values are gathered from the members' own records, and the series may have further members that aren't given here. A pair of members is compared in the methods that have both. The methods disagree on it if two put it in opposite orders, each by more than any stated margin, and it's otherwise too close to tell if one is within that margin. Signs are counted likewise. A percentage is null where the mean size is within the margin. Agreement between methods doesn't show that they're right.", "quantities": [{"quantity": "O 1s binding energy from the clean face's vacuum level, in eV", "methods_and_checks": ["Plane-wave PAW DFT in VASP 6.6.1, as the difference of total energies with and without a core hole, corrected on a surface for the hole's periodic images. Each functional takes the same structure, which r²SCAN+rVV10 in our DFT code relaxed, mostly from a learned potential's proposal. Each element's binding energies are tied to one measured line, so the functionals' agreement on their size shows little, and it's their changes between members that test them. The runs have a frozen core, and on our test molecules r²SCAN's 2p shifts of Al, Si, P and S were on average 6 to 7% larger than all-electron PySCF's, by up to 0.6 eV, and some metals' were off by as large a share or more. A small shift whose initial- and final-state parts nearly cancel can be off by a larger one. A member with unlike atoms of an element gives the sort that its note names. Unless the quantity names an element, that atom can be of another element from one member to the next, as the one that binds comes first. Outside metals each face has its own zero, its vacuum level, so a change of binding energy between faces includes that of their potentials, and spectra wouldn't show it as it stands. Members can differ in their site and coverage, and their own records have the known errors."], "members": [{"member": "H2O", "note": "1s of O in OH, bonded to H, and to Al of the surface", "r²SCAN": 537.89, "HSE06": 537.84, "PBEsol": 537.93}, {"member": "MeOH", "note": "1s of O in CH3O, bonded to C, and to Al of the surface", "r²SCAN": 537.28, "HSE06": 537.24, "PBEsol": 537.41}, {"member": "EtOH", "note": "1s of O in C2H5O, bonded to C, and to Al of the surface", "r²SCAN": 537.04, "HSE06": 537.01, "PBEsol": 537.18}], "agreement": {"margin": 0.1, "all methods": {"on_each_member's_sign": {"agree": 3, "disagree": 0}, "on_each_pair's_order": {"agree": 3, "disagree": 0}}, "HSE06 against r²SCAN": {"on_each_member's_sign": {"agree": 3, "disagree": 0}, "on_each_pair's_order": {"agree": 3, "disagree": 0}, "mean_difference": -0.04, "mean_absolute_difference_as_percent_of_the_mean_size": 0.0, "mean_absolute_difference_in_changes_between_members_as_percent_of_their_mean_size": 2.4}, "PBEsol against r²SCAN": {"on_each_member's_sign": {"agree": 3, "disagree": 0}, "on_each_pair's_order": {"agree": 3, "disagree": 0}, "mean_difference": 0.103, "mean_absolute_difference_as_percent_of_the_mean_size": 0.0, "mean_absolute_difference_in_changes_between_members_as_percent_of_their_mean_size": 11.8}}}, {"quantity": "shift of the named atom's line from the free molecule's, in eV", "methods_and_checks": ["Plane-wave PAW DFT in VASP 6.6.1, as the difference of total energies with and without a core hole, corrected on a surface for the hole's periodic images. Each functional takes the same structure, which r²SCAN+rVV10 in our DFT code relaxed, mostly from a learned potential's proposal. Each element's binding energies are tied to one measured line, so the functionals' agreement on their size shows little, and it's their changes between members that test them. The runs have a frozen core, and on our test molecules r²SCAN's 2p shifts of Al, Si, P and S were on average 6 to 7% larger than all-electron PySCF's, by up to 0.6 eV, and some metals' were off by as large a share or more. A small shift whose initial- and final-state parts nearly cancel can be off by a larger one. A member with unlike atoms of an element gives the sort that its note names. Unless the quantity names an element, that atom can be of another element from one member to the next, as the one that binds comes first. Outside metals each face has its own zero, its vacuum level, so a change of binding energy between faces includes that of their potentials, and spectra wouldn't show it as it stands. Members can differ in their site and coverage, and their own records have the known errors."], "members": [{"member": "H2O", "note": "1s of O in OH, bonded to H, and to Al of the surface; counted from free H2O's O bonded to 2 H", "r²SCAN": -2.01, "HSE06": -2.06, "PBEsol": -1.97}, {"member": "MeOH", "note": "1s of O in CH3O, bonded to C, and to Al of the surface; counted from free MeOH's O bonded to H and C", "r²SCAN": -1.82, "HSE06": -1.86, "PBEsol": -1.77}, {"member": "EtOH", "note": "1s of O in C2H5O, bonded to C, and to Al of the surface; counted from free EtOH's O bonded to H and C", "r²SCAN": -1.72, "HSE06": -1.75, "PBEsol": -1.65}], "agreement": {"margin": 0.1, "all methods": {"on_each_member's_sign": {"agree": 3, "disagree": 0}, "on_each_pair's_order": {"agree": 2, "disagree": 0, "too_close_to_tell": 1}}, "HSE06 against r²SCAN": {"on_each_member's_sign": {"agree": 3, "disagree": 0}, "on_each_pair's_order": {"agree": 2, "disagree": 0, "too_close_to_tell": 1}, "mean_difference": -0.04, "mean_absolute_difference_as_percent_of_the_mean_size": 2.2, "mean_absolute_difference_in_changes_between_members_as_percent_of_their_mean_size": 6.9}, "PBEsol against r²SCAN": {"on_each_member's_sign": {"agree": 3, "disagree": 0}, "on_each_pair's_order": {"agree": 2, "disagree": 0, "too_close_to_tell": 1}, "mean_difference": 0.0533, "mean_absolute_difference_as_percent_of_the_mean_size": 2.9, "mean_absolute_difference_in_changes_between_members_as_percent_of_their_mean_size": 10.3}}}, {"quantity": "shift from the substrate's own line, of a surface atom that the species has changed, in eV", "methods_and_checks": ["Plane-wave PAW DFT in VASP 6.6.1, as the difference of total energies with and without a core hole, corrected on a surface for the hole's periodic images. Each functional takes the same structure, which r²SCAN+rVV10 in our DFT code relaxed, mostly from a learned potential's proposal. Each element's binding energies are tied to one measured line, so the functionals' agreement on their size shows little, and it's their changes between members that test them. The runs have a frozen core, and on our test molecules r²SCAN's 2p shifts of Al, Si, P and S were on average 6 to 7% larger than all-electron PySCF's, by up to 0.6 eV, and some metals' were off by as large a share or more. A small shift whose initial- and final-state parts nearly cancel can be off by a larger one. A member with unlike atoms of an element gives the sort that its note names. Unless the quantity names an element, that atom can be of another element from one member to the next, as the one that binds comes first. Outside metals each face has its own zero, its vacuum level, so a change of binding energy between faces includes that of their potentials, and spectra wouldn't show it as it stands. Members can differ in their site and coverage, and their own records have the known errors."], "members": [{"member": "H2O", "note": "2p3/2 of surface Al bonded to 3 O, and to O of the species", "r²SCAN": 0.16, "HSE06": 0.16, "PBEsol": 0.22}, {"member": "MeOH", "note": "2p3/2 of surface Al bonded to 3 O, and to O of the species", "r²SCAN": -0.01, "HSE06": 0.0, "PBEsol": 0.06}, {"member": "EtOH", "note": "2p3/2 of surface Al bonded to 3 O, and to O of the species", "r²SCAN": -0.05, "HSE06": -0.03, "PBEsol": 0.02}], "agreement": {"margin": 0.1, "all methods": {"on_each_member's_sign": {"agree": 1, "disagree": 0, "too_close_to_tell": 2}, "on_each_pair's_order": {"agree": 2, "disagree": 0, "too_close_to_tell": 1}}, "HSE06 against r²SCAN": {"on_each_member's_sign": {"agree": 1, "disagree": 0, "too_close_to_tell": 2}, "on_each_pair's_order": {"agree": 2, "disagree": 0, "too_close_to_tell": 1}, "mean_difference": 0.01, "mean_absolute_difference_as_percent_of_the_mean_size": null, "mean_absolute_difference_in_changes_between_members_as_percent_of_their_mean_size": 9.5}, "PBEsol against r²SCAN": {"on_each_member's_sign": {"agree": 1, "disagree": 0, "too_close_to_tell": 2}, "on_each_pair's_order": {"agree": 2, "disagree": 0, "too_close_to_tell": 1}, "mean_difference": 0.0667, "mean_absolute_difference_as_percent_of_the_mean_size": null, "mean_absolute_difference_in_changes_between_members_as_percent_of_their_mean_size": 4.8}}}, {"quantity": "C 1s binding energy from the clean face's vacuum level, in eV", "methods_and_checks": ["Plane-wave PAW DFT in VASP 6.6.1, as the difference of total energies with and without a core hole, corrected on a surface for the hole's periodic images. Each functional takes the same structure, which r²SCAN+rVV10 in our DFT code relaxed, mostly from a learned potential's proposal. Each element's binding energies are tied to one measured line, so the functionals' agreement on their size shows little, and it's their changes between members that test them. The runs have a frozen core, and on our test molecules r²SCAN's 2p shifts of Al, Si, P and S were on average 6 to 7% larger than all-electron PySCF's, by up to 0.6 eV, and some metals' were off by as large a share or more. A small shift whose initial- and final-state parts nearly cancel can be off by a larger one. A member with unlike atoms of an element gives the sort that its note names. Unless the quantity names an element, that atom can be of another element from one member to the next, as the one that binds comes first. Outside metals each face has its own zero, its vacuum level, so a change of binding energy between faces includes that of their potentials, and spectra wouldn't show it as it stands. Members can differ in their site and coverage, and their own records have the known errors."], "members": [{"member": "MeOH", "note": "1s of C in CH3O, bonded to 3 H and O", "r²SCAN": 291.76, "HSE06": 291.77, "PBEsol": 291.7}, {"member": "EtOH", "note": "1s of C in C2H5O, bonded to 2 H, O and C", "r²SCAN": 291.78, "HSE06": 291.81, "PBEsol": 291.77}], "agreement": {"margin": 0.1, "all methods": {"on_each_member's_sign": {"agree": 2, "disagree": 0}, "on_each_pair's_order": {"agree": 0, "disagree": 0, "too_close_to_tell": 1}}, "HSE06 against r²SCAN": {"on_each_member's_sign": {"agree": 2, "disagree": 0}, "on_each_pair's_order": {"agree": 0, "disagree": 0, "too_close_to_tell": 1}, "mean_difference": 0.02, "mean_absolute_difference_as_percent_of_the_mean_size": 0.0, "mean_absolute_difference_in_changes_between_members_as_percent_of_their_mean_size": null}, "PBEsol against r²SCAN": {"on_each_member's_sign": {"agree": 2, "disagree": 0}, "on_each_pair's_order": {"agree": 0, "disagree": 0, "too_close_to_tell": 1}, "mean_difference": -0.035, "mean_absolute_difference_as_percent_of_the_mean_size": 0.0, "mean_absolute_difference_in_changes_between_members_as_percent_of_their_mean_size": null}}}]}